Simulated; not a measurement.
{"material": "amorphous Si₄₇Hf₃₂Y₂₁ oxide", "nominal_atomic_percent": {"Hf": 11.05, "O": 65.46, "Si": 16.23, "Y": 7.25}, "how_its_cells_were_made": "The learned potential PET-MAD-S 1.6 cooled 6 melts of about 100 atoms (starting temperature 4300 to 4500 K) at 94 to 99 K/ps, with its pressure corrected to DFT's, to 45% of their starting temperature, and then to 300 K in a few ps. VASP, in r²SCAN+rVV10 without spin, then relaxed each glass's atoms and volume at 0 K. Springs kept the hot anions from pairing. So fast a quench leaves more disorder than a real glass has, and the composition may really crystallise or unmix.", "cell": "Number 6 of 6. One cell's values scatter about the glass's.", "atoms_in_the_cell": {"Hf": 11, "O": 68, "Si": 17, "Y": 8}, "structure": {"method": "A learned potential's quench, last relaxed in r²SCAN+rVV10 by our DFT code.", "cubic_cell_side_angstrom": 11.021, "positions_angstrom": {"Hf": [[7.68, 9.7, 7.27], [1.74, 2.67, 10.83], [10.79, 6.21, 5.95], [3.68, 6.63, 2.42], [6.02, 3.86, 4.66], [0.34, 9.75, 5.92], [5.27, 9.04, 9.67], [8.49, 9.44, 0.15], [0.92, 0.84, 2.93], [10.39, 6.09, 9.92], [7.8, 3.11, 10.08]], "O": [[10.43, 10.18, 10.71], [3.36, 4.15, 10.86], [8.33, 10.03, 9.1], [6.46, 2.44, 8.77], [10.95, 10.8, 4.28], [1.95, 6.23, 5.75], [2.09, 2.9, 6.67], [9.12, 8.21, 1.65], [2.91, 0.95, 3.18], [8.61, 6.99, 10.04], [1.9, 0.31, 6.03], [6.03, 7.18, 9.12], [3.29, 6.39, 9.53], [2.18, 6.92, 1.07], [2.18, 8.9, 6.1], [9.57, 4.59, 2.6], [8.88, 5.69, 5.67], [5.75, 9.71, 7.74], [8.08, 11.02, 1.24], [5.36, 10.94, 10.21], [3.59, 4.76, 2.89], [8.09, 2.82, 1.42], [9.62, 4.35, 9.87], [5.11, 6.3, 1.12], [10.75, 1.66, 6.64], [0.85, 3.63, 1.42], [5.37, 6.78, 3.7], [5.08, 0.52, 1.75], [3.74, 4.06, 8.24], [9.54, 10.31, 6.57], [8.8, 2.53, 8.15], [9.18, 1.63, 10.66], [0.94, 9.85, 1.87], [5.99, 2.37, 0.16], [1.93, 10.43, 10.3], [6.17, 9.02, 2.66], [6.8, 3.28, 6.32], [10.9, 8.03, 4.88], [0.75, 5.66, 3.24], [9.92, 1.41, 2.51], [0.61, 9.87, 8.07], [6.89, 4.73, 2.8], [3.8, 8.52, 10.94], [1.01, 2.29, 4.4], [5.18, 2.43, 3.53], [7.48, 0.78, 6.71], [8.13, 7.77, 7.07], [1.35, 7.98, 9.81], [3.3, 9.38, 8.46], [10.79, 6.09, 0.9], [6.72, 8.63, 0.11], [0.9, 1.09, 0.88], [7.72, 10.7, 4.14], [8.0, 2.91, 4.11], [0.67, 1.99, 9.29], [7.68, 5.4, 8.12], [10.72, 6.12, 7.91], [1.35, 4.54, 9.47], [4.23, 7.58, 5.94], [0.17, 4.34, 5.83], [6.4, 8.77, 5.24], [5.04, 10.84, 4.31], [2.65, 7.81, 3.75], [6.94, 4.97, 10.58], [4.32, 1.58, 7.03], [6.38, 6.07, 5.88], [4.18, 3.92, 5.63], [3.44, 1.64, 0.05]], "Si": [[5.61, 7.33, 5.18], [2.98, 4.83, 9.44], [2.7, 7.6, 5.36], [8.22, 3.76, 2.76], [7.23, 6.2, 9.5], [6.38, 9.88, 3.96], [7.81, 6.24, 6.73], [3.74, 3.05, 6.97], [0.03, 4.9, 1.98], [0.8, 10.55, 0.41], [4.97, 1.08, 0.2], [2.7, 7.42, 10.64], [7.3, 2.22, 7.44], [1.18, 1.74, 5.94], [4.52, 0.96, 3.18], [8.9, 1.37, 1.24], [1.81, 9.41, 9.05]], "Y": [[10.09, 0.47, 8.74], [10.84, 3.62, 7.95], [6.94, 7.25, 1.87], [9.08, 1.02, 4.89], [3.98, 10.48, 6.65], [2.08, 4.31, 4.56], [5.13, 4.12, 1.16], [0.16, 7.86, 2.57]]}}, "density": {"method": "The volume that VASP's r²SCAN+rVV10 gave after the learned potential's quench.", "known_error": "It was 4% from the measured density (root mean square) in 45 oxide glasses and dense films.", "g_per_cm3": 5.26}, "thermal_conductivity": {"method": "Calculated by the harmonic theory of Allen and Feldman, in r²SCAN+rVV10 without spin, by our plane-wave PAW DFT code. That relaxed the cell's atoms again at its volume, to 0.003 eV/Å, and found its force constants by perturbation theory, at 500 eV and Γ. They were interpolated to 4×4×4 wavevectors, with the long-ranged forces of the Born charges. A mode's diffusivity sums its couplings to the others by the heat flux, and we gave that sum's delta function a Gaussian's standard deviation of 1.2 meV, which is four spacings of the lower half of the modes. The modes have Bose–Einstein statistics, and the structure is frozen at every temperature. Anharmonicity, the long free paths of sound waves, any electrons' heat and a film's interfaces are left out.", "known_error": "It usually reads low, and it failed its check on films. For about 55 bulk oxide glasses at room temperature, it gave a median 0.8 of the measured value, and 0.65 to 1.1 for eight in ten. About a quarter of those were measured as diffusivities, which we multiplied by our own heat capacities. For 19 oxide and nitride films the median was 0.8 too, but that range was 0.5 to 1.6, and it predicted the changes between one laboratory's films no better than assuming none. In–Zn and In–Ga–Zn oxides read 0.45 to 0.75, and no oxide of Hf or Zr could be checked. Other temperatures are nearly unchecked, and the cold values can be much lower still, as Si₃N₄'s was at 100 K.", "at_300_k_w_per_m_k": 0.703, "along_x_y_and_z_at_300_k_w_per_m_k": [0.709, 0.67, 0.731], "by_temperature_w_per_m_k": {"100 K": 0.378, "150 K": 0.507, "200 K": 0.595, "250 K": 0.657, "300 K": 0.703, "400 K": 0.765, "500 K": 0.803, "600 K": 0.827}}, "dielectric_response": {"method": "Perturbation theory in r²SCAN+rVV10 by our DFT code, on a shifted 2×2×2 mesh, with the ions' part from the harmonic modes at Γ. One soft mode can dominate that part in a cell.", "known_error": "These weren't themselves checked against measurements. In 356 oxide cells both constants were a median 2% above those of a method in VASP, whose static constant erred by about 25% against measured oxides. That one was 1.6 to 1.8 times too high for five of nine films with much La or Zr, and only 0.4 to 0.6 of the four highest measured constants, those of Nb₂O₅, SrTa₂O₆, LaLuO₃ and a bismuth borate.", "electronic_dielectric_constant": 3.27, "static_dielectric_constant": 11.2, "mean_born_charges_e": {"Hf": 4.69, "O": -2.05, "Si": 3.39, "Y": 3.79}}, "run_times": ["r²SCAN+rVV10 relaxation, perturbation theory with a field and Allen–Feldman sums in our DFT code (104 atoms): 578 s on 16 vCPUs (AMD EPYC)."]}